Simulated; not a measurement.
{"formula": "LaAuSb2", "space_group": "P4/nmm", "property": "Seebeck coefficient against doping and temperature", "of": {"carriers": "electrons"}, "method": {"name": "Boltzmann equation at a constant relaxation time, on HSE06's bands with spin–orbit coupling, as our own script fitted them to its levels and r²SCAN's", "program": "Our DFT code and BoltzTraP2 26.3.1", "known_error": "In our tests on five undoped semimetals at 300 K, it had the wrong sign in two, and missed the measured coefficients by 8 to 79 μV/K, while it gave another, Fe₂VAl, a false gap of about 1 eV. In later tests with our DFT code on ScAs and WSi₂, whose bands overlap by over 1 eV, it had the right signs, and missed their small coefficients by up to 7 μV/K. Our only test on a doped crystal whose bands overlap by over 0.1 eV in r²SCAN was Cu₃SbSe₄, which is really a semiconductor, and there it missed measured coefficients by up to 370 μV/K. Our checks add no k-points between the lines that a note describes, so a value can occasionally be off by several times what they show, above all where many bands cross near an edge, as in a supercell."}, "notes": ["Each mass is that of one parabolic band with as many electrons and the same conductivity or Seebeck coefficient. Those are of the electrons alone, and count the undoped crystal's own among them.", "The values without an axis are for grains of all orientations side by side.", "While one sign of carrier conducts, the coefficient depends on how the relaxation time changes with energy, and not on its length. The second set of values has scattering in proportion to the density of states, which in doped crystals missed measurements by more, nearly always falling short, and sometimes had the wrong sign. Among undoped semimetals it had the measured sign in CoSi, NbP, NbAs, TaAs and ScAs, but on r²SCAN's bands not in Fe₂VAl.", "Doping only moves the Fermi level in the static crystal's bands, which is crude at 10²¹ per cm³. Phonon drag and polarons are left out, and whether the crystal can be so doped or so heated isn't calculated.", "The remaining notes are on the crystal's structure and ground state.", "Only estimates put some other structures of this formula higher, so one may still be lower. They rest partly on a stored DFT result in VASP's r²SCAN+rVV10, shifted by a fit to the scale of our DFT code's r²SCAN+rVV10, and partly on a structure that a learned potential relaxed, and DFT didn't."], "caution": "Some of these results are doubtful; see the notes after them.", "structure": {"origin_choice": 2, "cell": {"a": 4.436, "c": 10.594}, "sites": [["La", "2c", 0.25, 0.25, 0.2545], ["Au", "2a", 0.75, 0.25, 0], ["Sb", "2b", 0.75, 0.25, 0.5], ["Sb", "2c", 0.25, 0.25, 0.8319]], "relaxed_in": "r²SCAN+rVV10", "starting_structure": "a measured one from the Crystallography Open Database"}, "values": {"net_doping_per_cm3": [1e+18, 1e+19, 1e+20, 1e+21], "seebeck_coefficient_microvolt_per_K": {"300 K": [-12, -12, -10, -2], "600 K": [-21, -21, -19, -7], "900 K": [-25, -25, -24, -12]}, "seebeck_coefficient_with_scattering_by_density_of_states_microvolt_per_K": {"300 K": [-29, -29, -26, -9], "600 K": [-46, -45, -43, -22], "900 K": [-55, -55, -53, -34]}, "seebeck_coefficient_by_axis_microvolt_per_K": {"a": {"300 K": [-13, -13, -11, -2], "600 K": [-23, -23, -21, -7], "900 K": [-28, -28, -27, -13]}, "c": {"300 K": [16, 16, 14, 12], "600 K": [39, 39, 37, 28], "900 K": [57, 57, 56, 46]}}, "conductivity_over_relaxation_time_1e18_per_ohm_m_s": {"300 K": [410, 410, 420, 450], "600 K": [400, 400, 400, 440], "900 K": [390, 390, 400, 440]}, "conductivity_over_relaxation_time_by_axis_1e18_per_ohm_m_s": {"a": {"300 K": [590, 590, 600, 650], "600 K": [570, 570, 580, 650], "900 K": [560, 560, 570, 640]}, "c": {"300 K": [44, 44, 43, 35], "600 K": [46, 46, 45, 35], "900 K": [48, 48, 46, 35]}}, "undoped_seebeck_coefficient_microvolt_per_K": {"300 K": -12, "600 K": -21, "900 K": -25}, "undoped_seebeck_coefficient_with_scattering_by_density_of_states_microvolt_per_K": {"300 K": -29, "600 K": -46, "900 K": -55}, "undoped_seebeck_coefficient_by_axis_microvolt_per_K": {"a": {"300 K": -13, "600 K": -23, "900 K": -28}, "c": {"300 K": 16, "600 K": 39, "900 K": 57}}, "undoped_conductivity_over_relaxation_time_1e18_per_ohm_m_s": {"300 K": 410, "600 K": 400, "900 K": 390}, "undoped_conductivity_over_relaxation_time_by_axis_1e18_per_ohm_m_s": {"a": {"300 K": 590, "600 K": 570, "900 K": 560}, "c": {"300 K": 44, "600 K": 46, "900 K": 48}}, "undoped_carriers_of_each_sign_per_cm3": {"300 K": 1e+21, "600 K": 1.1e+21, "900 K": 1.1e+21}, "fermi_level_above_the_conduction_band_bottom_eV": {"300 K": [0.52, 0.52, 0.53, 0.66], "600 K": [0.52, 0.53, 0.54, 0.66], "900 K": [0.53, 0.54, 0.55, 0.67]}, "conductivity_mass_in_electron_masses": {"300 K": [0.084, 0.084, 0.087, 0.12], "600 K": [0.09, 0.09, 0.092, 0.12], "900 K": [0.097, 0.098, 0.099, 0.12]}, "seebeck_mass_in_electron_masses": {"300 K": [0.54, 0.54, 0.48, null], "600 K": [0.55, 0.55, 0.52, 0.27], "900 K": [0.53, 0.53, 0.51, 0.33]}, "highest_power_factor_over_relaxation_time_1e10_W_per_m_K2_s": {"300 K": 5.7, "600 K": 17, "900 K": 24}, "doping_at_that_power_factor_per_cm3": {"300 K": 1e+17, "600 K": 1e+17, "900 K": 1e+17}, "seebeck_coefficient_at_that_power_factor_microvolt_per_K": {"300 K": -12, "600 K": -21, "900 K": -25}, "overlap_of_these_bands_eV": 1.07}, "ground_state": {"method": "r²SCAN+rVV10", "program": "our DFT code", "energy_above_hull_meV_per_atom": 30, "magnetic_order": "none"}, "notes_on_the_results": {"notes": ["The bands are r²SCAN's, corrected by a fit to HSE06's own levels at 52 k-points. Near the edges the fit misses a point that is left out of it by about 13 meV, on average.", "The bands have an overlap of 1.07 eV, against an overlap of 0.96 eV in r²SCAN with spin–orbit coupling. A narrow gap or an overlap can change much with the method, and these results with it. HSE06 was made self-consistent on a thin k-mesh, which can widen a narrow gap by about 0.05 eV. HSE06 places f bands only roughly, so these results would be unreliable if the narrow f bands of La lay near a band edge, which this calculation doesn't tell.", "Within 0.3 eV of their bottom, the conduction bands have minima at a point near k = (0.46, 0, 0) (4 valleys) and at a point near k = (0.23, 0.17, 0.5) (4 valleys, 0.30 eV higher). Here k is in the reciprocal axes of the conventional cell. Valleys with a barrier of under 15 meV between them count as one. Where two bands cross, the interpolation can make the crossing look like a valley.", "The sums count the calculated bands' states within 1.2 eV of the band edges, with BoltzTraP2's limit on the Fermi function's argument (fd._FD_XMAX) set to 60. For the second set, our script finds the mean squared velocity at each energy in bins of 0.005 meV, on up to eight randomly shifted k-meshes.", "BoltzTraP2 interpolated the bands from 1,627 k-points that symmetry leaves distinct, and misses further points in and around the overlap by about 6 meV. The crystal's lattice planes lie up to 10.6 Å apart, so each k-point near a band edge was put on a line of 16 across the zone, at right angles to those planes. As a check, the sums were repeated with lines of half as many, and with a Fourier series that is smoother from one line to the next, and on a coarser mesh of the interpolated bands, each time with other random shifts. That changes the given tables of Seebeck coefficients and conductivities by 2% or less, with a coefficient's size taken as at least 86 μV/K and at most 500. Any that it changes by over 5%, or doesn't give, is null, as is an axis's coefficient wherever its conductivity is. So is any mass or power factor that rests on one, or itself changes by over 10%, or whose best doping isn't settled.", "If the real crystal has a gap, even HSE06 may leave it too narrow or closed, since the structure was relaxed without one, which can move the bonds that set it.", "The undoped crystal's own electrons and holes change the coefficient by 10 μV/K or more up to 10²¹ per cm³ at 300 K, up to 10²¹ at 600 K and up to 10²¹ at 900 K, and the second set's often at heavier doping and lower temperature too. Those values hang on the overlap, and on giving electrons and holes the same relaxation time.", "The undoped values hang on the overlap, and the coefficient above all on the assumption that electrons and holes have the same relaxation time.", "The highest power factor is sought among the dopings of 10¹⁷ to 10²¹ per cm³ that give the coefficient the carriers' own sign, and leave the Fermi level within 0.5 eV of the overlap. At 300, 600 and 900 K it is still rising at one of those limits. At 300, 600 and 900 K its coefficient is under 100 μV/K in size, so the carriers' own conduction of heat would leave a poor thermoelectric."]}, "run_times": {"this_property": ["Our DFT code, r²SCAN single point, 2 runs (8 atoms): 9 s (75 k-points) and 17 s (432 k-points) on 4 vCPUs (AMD EPYC).", "Our DFT code, r²SCAN single point with band energies (8 atoms, 256 k-points, bands at 121 k-points): 7 s on 16 vCPUs (AMD EPYC).", "Our DFT code, r²SCAN+SOC single point with band energies, 21 runs (8 atoms, 256 k-points): from 16 s (bands at 6 k-points) to 84 s (bands at 109 k-points) on 16 vCPUs, summing to 16 min.", "Gaussian-process model of a hybrid's correction to the bands, 4 runs: 1 to 2 s each on 4 vCPUs (AMD EPYC), summing to 5 s.", "Our DFT code, HSE06+SOC single point with band energies, 3 runs (8 atoms, 16 k-points, light settings): from 7.9 min (bands at 14 k-points) to 10 min (bands at 18 k-points) on 16 vCPUs (AMD EPYC), summing to 27 min.", "BoltzTraP2, band interpolation and Boltzmann transport, 4 runs (8 atoms, 10 bands): from 33 s to 74 s (both of those: 1,627 irreducible k-points) on 4 vCPUs (AMD EPYC), summing to 3.3 min.", "BoltzTraP2, band interpolation and search for valleys (8 atoms, 10 bands, 656 irreducible k-points): 18 s on 4 vCPUs (AMD EPYC).", "Together these used 12 vCPU-hours."]}}